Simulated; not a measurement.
{"formula": "Ba2SnF8", "space_group": "C2/m", "property": "surface energy and band edges", "of": {"face": "(2 0 -1)", "termination": "F, with F at 0.39 Å and Ba at 1.81 Å beneath it as cut"}, "method": {"name": "r²SCAN on a slab, with HSE06 for the band edges that are marked so", "program": "dft", "known_error": "In our tests on ten faces, ionisation energies were on average 0.4 eV off in HSE06 and 0.8 in r²SCAN, and up to 1.1 and 1.7 too low (MgO), and seven faces' affinities 0.3 and 0.4 eV off on average, and up to 0.9 and 1.2; the surface energy is untested."}, "notes": ["The band edges are the crystal's own, and leave out the face's states in the gap.", "The cut breaks 8.3 Ba–F (2.60 to 2.66 Å) bonds per nm², for the two new faces together.", "The slab is bare and stoichiometric. A learned potential (PET-OMat) chose its cut and starting positions, from which r²SCAN relaxed it, with its middle held. A reconstruction may have been missed.", "The values leave out spin–orbit coupling.", "The remaining notes are on the crystal's structure and ground state.", "The gap of a halide in r²SCAN is typically 25 to 35% too narrow, by our tests."], "values": {"surface_energy_J_per_m2": 0.35, "ionisation_energy_eV": 9.18, "electron_affinity_eV": 3.78, "ionisation_energy_hse06_eV": 10.22, "electron_affinity_hse06_eV": 3.5, "gap_at_face_eV": 4.99, "filled_surface_states_above_valence_top_eV": 0.41, "tensile_surface_stress_averaged_over_directions_N_per_m": 0.3, "outer_atoms_move_out_from_slab_middle_A": {"F": 0.07}}, "structure": {"cell": {"a": 10.735, "b": 8.048, "c": 4.952, "beta": 109.13}, "sites": [["Ba", "4i", 0.3363, 0, 0.6409], ["Sn", "2a", 0, 0, 0], ["F", "4i", 0.1121, 0, 0.7611], ["F", "4i", 0.4111, 0, 0.1928], ["F", "8j", 0.1197, 0.1707, 0.2442]], "relaxed_in": "r²SCAN", "starting_structure": "a calculated one from the Alexandria database", "slab": {"atoms": 55, "thickness_A": 21.0, "surface_cell": {"a": 7.22, "b": 7.22, "gamma": 112.2}}}, "ground_state": {"method": "r²SCAN", "program": "dft", "energy_above_hull_meV_per_atom": 35, "magnetic_order": "none"}, "run_times": {"this_property": ["The learned potential PET-OMat, first guess at the structure, which DFT may not use (11 atoms): 9 s on 4 vCPUs (AMD EPYC).", "The learned potential PET-OMat, screening and relaxations of candidate slabs, 3 runs (at most 128 atoms): from 49 s (1 face) to 5.4 min (12 faces) on 16 vCPUs, summing to 7.2 min.", "r²SCAN relaxation in a fixed cell, 6 runs (cell with vacuum): from 14 s (22 atoms, 12 k-points, 7 steps) to 35 s (55 atoms, 9 k-points, 6 steps) on 16 vCPUs (Intel Xeon), summing to 2.4 min.", "r²SCAN single point, 8 runs: from 9 s (11 atoms, 54 k-points) to 44 s (33 atoms, 9 k-points, cell with vacuum) on 4 vCPUs (Intel Xeon), summing to 3.4 min.", "r²SCAN single point, 4 runs (cell with vacuum): from 9 s (22 atoms, 15 k-points) to 29 s (33 atoms, 15 k-points) on 16 vCPUs (Intel Xeon), summing to 81 s.", "r²SCAN single point with band energies, 3 runs (cell with vacuum): from 36 s (55 atoms, 9 k-points, bands at 13 k-points) to 56 s (33 atoms, 15 k-points, bands at 29 k-points) on 16 vCPUs (Intel Xeon), summing to 2.2 min.", "r²SCAN single point with band energies, 2 runs (11 atoms, 36 k-points, bands at 1 k-point): 8 to 9 s each on 4 vCPUs (Intel Xeon).", "HSE06 single point with band energies (11 atoms, 36 k-points, bands at 1 k-point): 12 s on 16 vCPUs (Intel Xeon).", "HSE06 single point, 3 runs (cell with vacuum): from 28 s (22 atoms, 6 k-points) to 56 s (33 atoms, 6 k-points) on 16 vCPUs (Intel Xeon), summing to 1.9 min.", "Together these used 4.3 vCPU-hours.", "These runs were for 3 cuts of its faces together."]}}